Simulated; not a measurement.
{"formula": "YZr4Ru5", "space_group": "P4/mmm", "property": "optical response and colour of a metal", "method": {"name": "r²SCAN", "program": "dft", "known_error": "In our tests on 21 metals, its reflectance near 633 nm missed the measured one by 4 percentage points in the median, but by 19 to 28 in copper, TiN and AuAl₂, and in an earlier test by 38 in VN."}, "notes": ["The spectrum is that of independent particles, without local fields or spin–orbit coupling. The free electrons' damping isn't calculated, but taken as 0.1 eV. The transitions between bands are smeared by 0.1 eV, and their lifetimes, which would smooth peaks and dips, are left out.", "A reflectance is a flat surface's at normal incidence, and the colour is that of its mirror reflection in daylight. They and ε are means over polarisations. The film is free-standing and has that mean ε, and the sunlight is AM1.5G. The sphere is far smaller than the wavelength, and a value for a range is a mean over photon energy. The dip is the lowest clear local minimum from 390 to 750 nm, and its place is only rough.", "The lowest plasmon is taken as the first energy at which ε₁ rises through zero with an ε₂ under 2, or under 5 if that zero is sharp. The strongest peak of energy loss can lie far higher. Over 8 eV ε₁ often grazes zero, so the plasmon can be many eV wide, and another zero could have counted. Its energy hasn't been tested against measurement."], "values": {"unscreened_plasma_energy_of_free_electrons_eV": 4.45, "least_unscreened_plasma_energy_over_polarisations_eV": 4.13, "polarisation_of_plasmon_and_onset": "across c", "lowest_plasmon_eV": 11.47, "interband_onset_eV": null, "reflectance_percent": {"450 nm": 46, "550 nm": 47, "633 nm": 54, "650 nm": 55}, "permittivity_at_633_nm": {"ε1": 1.8, "ε2": 22}, "dip_in_reflectance": {"wavelength_nm": 480, "reflectance_percent": 46}, "interband_ε2": {"0.5 eV": 25, "0.75 eV": 28, "1 eV": 25, "1.25 eV": 26, "1.5 eV": 30, "2 eV": 21, "3 eV": 20, "5 eV": 12}, "colour_CIELAB": {"L*": 75, "a*": 4, "b*": 2, "C*": 5}, "sunlight_absorbed_by_an_opaque_piece_percent": 45, "daylight_through_a_10_nm_film_percent": 25, "width_of_hyperbolic_range_eV": 0.0, "absorption_of_a_small_sphere_in_water_um2_per_um3": {"400 to 700 nm": 11, "700 to 1350 nm": 4.4}, "mean_interband_ε2_from_800_to_2500_nm": 27}, "structure": {"cell": {"a": 3.28, "c": 16.551}, "sites": [["Y", "1a", 0, 0, 0], ["Zr", "2g", 0, 0, 0.203], ["Zr", "2g", 0, 0, 0.4012], ["Ru", "1d", 0.5, 0.5, 0.5], ["Ru", "2h", 0.5, 0.5, 0.1131], ["Ru", "2h", 0.5, 0.5, 0.3055]], "relaxed_in": "r²SCAN", "starting_structure": "a calculated one from the Open Quantum Materials Database"}, "ground_state": {"method": "r²SCAN", "program": "dft", "energy_above_hull_meV_per_atom": 0, "magnetic_order": "none"}, "notes_on_the_results": {"notes": ["The free electrons' plasma energy is 4.45 eV (4.6 across c and 4.1 along c). The plasmon is given for light polarised across c, where the crystal conducts best. That polarisation's ε₁ first rises through zero at 0.92 eV, but with an ε₂ of 27 that is too damped to count as a plasmon. The lowest zero that is sharp, or has little loss, is the plasmon at 11.47 eV.", "Up to 8 eV, the mean ε₂ of the transitions between bands has a local peak of 24 at 3.6 eV. For light polarised across c, the ε₂ of the transitions between bands is already over 1 at 0.3 eV, the lowest energy that is looked at, so no onset is given. A clear window, in which it stays under 1 just above the plasmon, is looked for only where the plasmon lies under 5 eV.", "At 633 nm, by axis, ε is 2.7 + 23i across c and −0.14 + 20i along c.", "The absorption of a small sphere of it in water has no strong, clear peak between 0.5 and 5 eV, but rises to 44 μm² per μm³ by 5 eV. The sphere's plasmon needs ε₁ near −3.5 and a small ε₂.", "From 1.69 eV to 1.98 eV, ε₁ is negative for one polarisation and positive for another, and that is the widest of several such stretches. But to count as hyperbolic it has to be larger in size than ε₂ in both, and no such range is 0.05 eV wide. Within that stretch it comes nearest at 1.84 eV, where ε is 3.7 + 26i across c and −0.59 + 23i along c."]}, "run_times": {"this_property": ["r²SCAN single point with independent-particle optics (10 atoms, 507 k-points, 103 empty bands, k·p interpolation between the k-points): 16 min on 4 vCPUs (AMD EPYC)."]}}